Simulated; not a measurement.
{"formula": "Sr2Mg12Sn7", "space_group": "P-3", "property": "Bader charges", "method": {"name": "r²SCAN, with Bader's analysis of the density", "program": "our DFT code", "known_error": "In our tests on over 100 crystals, our DFT code's and VASP's mean charges of an element differed by 0.01 e in the median, and by about 0.3 e at most, in perchlorates, where our DFT code's match a calculation with all the electrons."}, "notes": ["Sites are numbered by element in the order of the structure's list, and are given only where an element's atoms differ by 0.05 e or more.", "A Bader charge is not an oxidation state: in a salt it's usually smaller, and in an alloy it also counts how the atoms share the space.", "Our own script averages the atoms' charges, and gives any maximum of the density on a bond between two like atoms of a non-metal or metalloid to those atoms.", "Electrons between the atoms, as in an electride, count as an atom's unless the density has a maximum there.", "The values leave out spin–orbit coupling."], "caution": "The crystal's structure or ground state is in some doubt; see the notes after the results.", "values": {"mean_charges_e": {"Sr": 1.41, "Mg": 1.48, "Sn": -2.93}, "charges_of_unlike_sites_e": {"Sn1": -2.59, "Sn2": -2.99}, "mean_basin_volumes_Å3": {"Sr": 22.2, "Mg": 8.3, "Sn": 56.8}}, "structure": {"cell": {"a": 11.663, "c": 4.597}, "sites": [["Sr", "2d", "1/3", "2/3", 0.2439], ["Mg", "6g", 0.0482, 0.4285, 0.7502], ["Mg", "6g", 0.1111, 0.2593, 0.2424], ["Sn", "1a", 0, 0, 0], ["Sn", "6g", 0.1227, 0.7061, 0.7434]], "relaxed_in": "r²SCAN", "starting_structure": "a calculated one from the Alexandria database"}, "ground_state": {"method": "r²SCAN", "program": "our DFT code", "energy_above_hull_meV_per_atom": 15, "magnetic_order": "none"}, "notes_on_the_results": {"notes": ["The remaining notes are on the crystal's structure and ground state.", "Another structure of this formula, one built by analogy with a form of Sr₂Mg₁₂Pt₇, in space group P-6, lies 11 meV per atom below the crystal.", "The ground state's bands, in r²SCAN, touch or overlap only slightly, and that functional can close a real gap."]}, "run_times": {"this_property": ["Our DFT code, r²SCAN single point with Bader charges (21 atoms, 192 k-points): 25 s on 16 vCPUs (AMD EPYC)."]}}